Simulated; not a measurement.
{"formula": "Cs(NH3)NH2", "space_group": "Pnma", "property": "orbital make-up of the electronic states", "method": {"name": "r²SCAN, with Löwdin's projections of the states", "program": "our DFT code", "known_error": "In our tests on 61 crystals, our DFT code and VASP agreed within 0.05 eV on a centre and 1 point on a share nine times in ten, but another choice of orbitals often changes a share by 10 to 60% of itself, and typically moves a centre by 0.1 eV, or by 0.3 for an early metal's d and 0.7 for a metal's p."}, "notes": ["Our DFT code projects the states on free atoms' orbitals, made orthogonal by Löwdin's method, and our own script averages over energy, so counts and shares are approximate.", "A shell's centre is the mean energy of the middle 80% of its filled states, over all its element's atoms, and its marks are the means around their 10% and 90% points. Its count includes its share of the bonds, so a formally empty shell has one too.", "What a shell has below the lowest energy that is counted, as in the 2s bands of N, O and F, is left out, so its count can be short.", "Energies are from the valence-band top, and states are counted down to −12 eV, or −17 for Cs 5p. A shell may have gaps between its marks, so its centre is a mean and needn't be a level. Weight in a distant band can pull a mark far out, and the centre too.", "The shares of the highest filled and the lowest empty state are means over any states that are degenerate with them. Those within 0.3 eV can differ, since a flatter band nearby can outweigh that state.", "The empty d shell of Cs isn't projected on, so the other atoms' shares take in part of that weight.", "These states are calculated without spin–orbit coupling, which would split Cs 5p.", "The remaining notes are on the crystal's structure and ground state.", "The gap in r²SCAN is typically 20 to 30% too narrow, by our tests."], "caution": "Some of these results are doubtful; see the notes after them.", "values": {"filled_shells": {"Cs 5p": {"electrons_per_atom": 6.0, "centre_eV": -8.16, "lower_mark_eV": -8.4, "upper_mark_eV": -7.1}, "N 2p": {"electrons_per_atom": 4.4, "centre_eV": -3.74, "lower_mark_eV": -7.4, "upper_mark_eV": -0.2}, "H 1s": {"electrons_per_atom": 0.5, "centre_eV": -6.52, "lower_mark_eV": -8.0, "upper_mark_eV": -4.1}}, "shares_within_0.3_eV_of_the_valence_band_top_percent": {"N 2p": 93, "H 1s": 2, "the rest": 6}, "shares_within_0.3_eV_of_the_conduction_band_bottom_percent": {"H 1s": 7, "N 2p": 3, "the rest": 90}, "shares_of_the_highest_filled_state_percent": {"N 2p": 96, "H 1s": 1, "the rest": 4}, "shares_of_the_lowest_empty_state_percent": {"H 1s": 7, "N 2p": 1, "the rest": 92}}, "structure": {"cell": {"a": 7.167, "b": 5.336, "c": 9.915}, "sites": [["Cs", "4c", 0.2205, 0.25, 0.071], ["N", "4c", 0.1426, 0.25, 0.376], ["N", "4c", 0.4945, 0.25, 0.7398], ["H", "4c", 0.1252, 0.25, 0.4784], ["H", "4c", 0.1362, 0.25, 0.756], ["H", "4c", 0.2849, 0.25, 0.3667], ["H", "8d", 0.0488, 0.5933, 0.2928]], "relaxed_in": "r²SCAN", "starting_structure": "a calculated one from the Materials Project"}, "ground_state": {"method": "r²SCAN", "program": "our DFT code", "energy_above_hull_meV_per_atom": 0, "magnetic_order": "none"}, "notes_on_the_results": {"notes": ["The highest energy at which Cs 5p holds most of the states is −7.91 eV, and the next band begins 0.25 eV above that.", "The rest of the states lies in shells that aren't named, such as most elements' outer s, or in no orbital, as between the atoms. At the conduction-band bottom it is so large that the named shells are a poor description. Most metals' empty p shells aren't projected on, so their neighbours' counts and shares take in part of that weight.", "The remaining notes are on the crystal's structure and ground state.", "Learned potentials relaxed some other structures of this formula and put them higher, and DFT didn't calculate them, so one may still be lower."]}, "run_times": {"this_property": ["Our DFT code, r²SCAN single point with density of states (32 atoms, 60 k-points, 528-point k-mesh for the density of states): 23 s on 16 vCPUs (AMD EPYC)."]}}